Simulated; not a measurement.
{"formula": "NiMnTe3", "space_group": "R-3", "property": "band gap", "method": {"name": "HSE06, without phonons or spin–orbit coupling", "program": "dft", "known_error": "In our tests HSE06 left no gap in two magnets that are measured to have one of about 1 eV or more."}, "notes": ["The calculation keeps the crystal's symmetry, so it could miss a gap that needs orbitals or charges to order, or atoms to pair.", "The remaining notes are on the crystal's structure and ground state.", "r²SCAN can give a metal moments that are too large, or that the real one lacks, and can choose the wrong order."], "caution": "The crystal's structure or ground state is in some doubt; see the notes after the results.", "structure": {"cell": {"a": 6.86, "c": 17.535}, "sites": [["Ni", "6c", 0, 0, 0.1598], ["Mn", "6c", 0, 0, 0.3463], ["Te", "18f", 0.0149, 0.3231, 0.7526]], "relaxed_in": "r²SCAN", "starting_structure": "a calculated one from the Alexandria database"}, "values": {"band_gap_eV": 0.0}, "ground_state": {"method": "r²SCAN", "program": "dft", "energy_above_hull_meV_per_atom": 124, "band_gap_eV": 0.0, "band_gap_with_spin_orbit_eV": 0.0, "magnetic_order": "antiferromagnetic", "kind_of_order_is_decided_in_this_method": false}, "notes_on_the_results": {"notes": ["The remaining notes are on the crystal's structure and ground state.", "The magnetic order is undecided, since the lowest states are too close to rank with confidence.", "The Mn ions lie on a symmetry axis and, by a rough count from the net moment, may have their d level partly filled. Uniform strains that split it led to no clearly lower state, but no run started from a Jahn–Teller distortion that alternates from ion to ion. So r²SCAN could have missed a gap that needs such a distortion, or an order of the orbitals or charges."]}, "run_times": {"this_property": ["HSE06 single point with band energies, 2 runs (20 atoms, 32 k-points, bands at 8 k-points, spin-polarised): 91 to 97 s each on 32 vCPUs.", "PBEsol+U single point, 6 runs (20 atoms, 16 k-points, spin-polarised): 12 to 38 s each on 4 vCPUs (AMD EPYC), summing to 2.9 min.", "PBEsol+U search for the lowest filling of the orbitals (20 atoms, 16 k-points, spin-polarised, light settings): 76 s on 4 vCPUs (AMD EPYC).", "Together these used 1.9 vCPU-hours."]}}